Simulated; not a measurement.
{"formula": "TbRh3B", "space_group": "Pm-3m", "property": "magnetic moments under pressure", "method": {"name": "r²SCAN, from cells of slightly less and more volume with the shape and atoms relaxed, at 0 K", "program": "our DFT code", "known_error": "In our tests of r²SCAN on three strongly magnetic metals, the net moment's fall with pressure was within 12% of the measured one in two of them, but three times too small in YFe₂, and in 29 crystals whose d ln m/d ln V was 1 or more, another meta-GGA found no magnetic order in half, and typically differed by a factor of two in the rest; none of those tests used our PAW files with 4f in the core."}, "notes": ["The remaining notes are on the crystal's structure and ground state.", "Tb is calculated as trivalent, with its 4f electrons held in the core, so their moment and levels are left out. Its PAW file is pslibrary's, regenerated with an added f projector that was set by agreement with VASP."], "caution": "The crystal's structure or ground state is in some doubt; see the notes after the results.", "values": {"log_moment_slope_with_log_volume": 6.46, "hydrostatic_bulk_modulus_GPa": 196}, "structure": {"cell": {"a": 4.175}, "sites": [["Tb", "1a", 0, 0, 0], ["Rh", "3c", 0, 0.5, 0.5], ["B", "1b", 0.5, 0.5, 0.5]], "relaxed_in": "r²SCAN", "starting_structure": "a measured one from the Crystallography Open Database"}, "ground_state": {"method": "r²SCAN", "program": "our DFT code", "energy_above_hull_meV_per_atom": 0, "magnetic_order_without_4f_moments": "ferromagnetic", "kind_of_order_is_decided_in_this_method": false}, "notes_on_the_results": {"notes": ["With 2% less and more volume (steps of 0.02 in ln V), and the shape and atoms relaxed, in the same magnetic order, the pressure changes by +4.10 and −3.74 GPa, which is a bulk modulus of 196 GPa.", "The integral of the spin density's size, which is 0.15 μB per atom, changes by −13.17% when squeezed and by +12.67% when stretched, so d ln m/d ln V is 6.46. The net moment changes by −0.065 and +0.061 μB per formula unit.", "The remaining notes are on the crystal's structure and ground state.", "The magnetic order is undecided, since the lowest states are too close to rank with confidence. DFT often gives a metal weak moments, outside its 4f shells, that the real one lacks, so this one's may not be real."]}, "run_times": {"this_property": ["Our DFT code, r²SCAN relaxation in a fixed cell, 3 runs (5 atoms, 1,372 k-points, spin-polarised, 1 step): 6 s each on 16 vCPUs (AMD EPYC), summing to 18 s."]}}